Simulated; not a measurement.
{"formula": "Sr0.75Ca2.25SiO", "space_group": "Pnma", "property": "random alloy", "of": {"alloy": "(Sr1-xCax)3SiO", "x": 0.75}, "method": {"name": "r²SCAN+rVV10 on a special quasirandom cell of 120 atoms, at 0 K and without the entropy of mixing; the gap is HSE06's without spin–orbit coupling, self-consistent on one k-point, plus what a dense mesh adds in the end members, and with degenerate band edges averaged", "program": "The DFT code, and icet 4.0 for the arrangement", "known_error": "In our tests on 27 semiconductors to which it gave under 1 eV, HSE06 missed the measured gap by 0.2 eV on average; in 15 alloys, mostly of tetrahedral semiconductors, its bowing was 0.2 eV off on average."}, "notes": ["The distances are means over each shared site's 2 nearest atoms.", "Sr is spread evenly over 2 kinds of site, though real atoms may prefer one."], "structure": {"cell": {"a": 6.741, "b": 9.541, "c": 6.762}, "sites": [[{"Sr": 0.25, "Ca": 0.75}, "4c", 0.0005, 0.25, 0.0339], [{"Sr": 0.25, "Ca": 0.75}, "8d", 0.2462, 0.0171, 0.7462], ["Si", "4c", 0.499, 0.25, -0.0002], ["O", "4a", 0, 0, 0]], "relaxed_in": "r²SCAN+rVV10", "starting_structure": "one between the relaxed Sr3SiO and Ca3SiO, both begun in the structure of Sr3SiO, which is a measured one from the Crystallography Open Database"}, "values": {"band_gap_eV": 0.57, "band_gap_with_spin_orbit_eV": 0.57, "gap_type": "direct", "valence_top_at": "Γ", "conduction_bottom_at": "Γ", "bowing_at_this_x_eV": 0.18, "end_members_gaps_in_this_structure_eV": {"Sr3SiO": 0.7, "Ca3SiO": 0.57}, "mixing_energy_meV_per_atom": 16.8, "interaction_parameter_eV_per_shared_site": 0.15, "formation_energy_eV_per_atom": -1.621, "density_g_per_cm3": 3.05, "volume_Å3_per_atom": 21.74, "volume_above_vegards_law_percent": 0.3, "mean_nearest_neighbour_distances_Å": {"Sr–O": 2.49, "Ca–O": 2.37}}, "ground_state": {"method": "r²SCAN+rVV10", "program": "dft", "energy_above_hull_meV_per_atom": 34}, "notes_on_the_results": {"notes": ["Among measured and predicted phases the hull is of SrCaSi (Pnma), CaO (Fm-3m) and Ca3SiO (Imma), and lies 17 meV per atom below the end members in this structure, from which the mixing energy is taken.", "The structure is the supercell's average, in Sr3SiO's symmetry, and the atoms lie up to 0.34 Å from its sites. A learned potential took the relaxation's first steps, and DFT finished it.", "The formation energy is relative to fcc Ca, fcc Sr (ferromagnetic in r²SCAN+rVV10, unlike the real metal; the moments lower that metal by about 8 meV per Sr atom), diamond Si and O₂ molecules."]}, "run_times": {"this_property": ["r²SCAN+rVV10 single point (20 atoms, 24 k-points, spin-polarised): 26 s on 4 vCPUs (AMD EPYC).", "r²SCAN+rVV10 single point (20 atoms, 72 k-points): 9 s on 16 vCPUs (AMD EPYC).", "r²SCAN+rVV10 relaxation (20 atoms, 36 k-points, 5 steps): 12 s on 16 vCPUs (AMD EPYC).", "r²SCAN+rVV10 single point with band energies, 2 runs (20 atoms, 54 k-points): 6 s (bands at 5 k-points) and 16 s (bands at 74 k-points) on 16 vCPUs (AMD EPYC).", "The learned potential PET-MAD, first guess at the structure, which DFT may not use (20 atoms): 12 s on 4 vCPUs (AMD EPYC).", "r²SCAN+rVV10 single point, 4 runs (20 atoms): from 17 s (36 k-points, light settings) to 45 s (24 k-points, spin-polarised) on 4 vCPUs (Intel Xeon), summing to 2.1 min.", "r²SCAN+rVV10 single point (20 atoms, 36 k-points, spin-polarised, light settings): 13 s on 16 vCPUs (Intel Xeon).", "r²SCAN+rVV10 relaxation, 4 runs: from 15 s (20 atoms, 96 k-points, 2 steps) to 5.8 min (120 atoms, 2×2×2 k-mesh, 7 steps) on 16 vCPUs (Intel Xeon), summing to 6.7 min.", "r²SCAN+rVV10 single point with band energies, 4 runs: from 11 s (20 atoms, 72 k-points, bands at 90 k-points) to 52 s (120 atoms, 1 k-point, bands at 1 k-point) on 16 vCPUs, summing to 89 s.", "r²SCAN+rVV10 single point with band energies, 2 runs (20 atoms, 6 k-points, bands at 1 k-point): 12 to 13 s each on 4 vCPUs (Intel Xeon).", "The learned potential PET-MAD, relaxations of the shaken end members, with the choice of their supercell (120 atoms): 54 s on 4 vCPUs (AMD EPYC).", "HSE06 single point with band energies (20 atoms, 32 k-points, bands at 1 k-point): 41 s on 32 vCPUs (Intel Xeon).", "HSE06 single point with band energies, 3 runs (20 atoms, bands at 1 k-point): from 22 s to 42 s (both of those: 6 k-points) on 16 vCPUs (Intel Xeon), summing to 94 s.", "icet and the learned potential PET-MAD, search for a special quasirandom structure, and its relaxation to start DFT from (120 atoms): 78 s on 4 vCPUs (AMD EPYC).", "r²SCAN+rVV10+SOC single point with band energies, 2 runs (20 atoms, 6 k-points, bands at 1 k-point): 12 to 14 s each on 16 vCPUs (Intel Xeon).", "HSE06 single point with unfolded bands (120 atoms, 1 k-point, bands at 1 k-point): 31 min on 32 vCPUs (Intel Xeon).", "Together these used 20 vCPU-hours.", "Its runs, timed or not, include those on its pure end members."]}}